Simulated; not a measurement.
{"formula": "CuVO3F", "space_group": "P-1", "property": "relaxed structure and formation energy", "method": {"name": "r²SCAN+U (U = 3 eV on Cu and 1 eV on V)", "program": "dft", "known_error": "On oxides, oxysalts and halides of mono- and divalent Cu in our tests, each left out of the fit of its elements' energies, it missed measured formation enthalpies by 0.02 eV per atom on average. Its competing phases and elements may have used one too. Put on one zero, their energies agreed within 0.13 meV per atom in nine of ten, but about one magnetic run in fifty ended in another state."}, "notes": ["A learned potential took the relaxation's first steps, and DFT finished it. No distortion of lower symmetry was looked for, except any that an order of spins or orbitals brings, so the crystal may be unstable against one.", "The hull is built from a list of measured and predicted phases of these elements, in the same method. Most of those were relaxed by a learned potential and then loosely by DFT, which in a few left the potential's cell as it was.", "The energies of the metals with a U, and of O₂, F₂ and Cl₂, each have a shift that is fitted to measured formation enthalpies.", "In our tests on fluorides of Cr and Co, the method favoured the metal's higher valence by about 0.2 eV per metal atom, which bears on the energy above the hull.", "A label such as O1 counts that element's sites, in the structure's order.", "The formation energy is relative to Cu's fitted energy, V's fitted energy, O₂'s fitted energy and F₂'s fitted energy.", "Our list of phases has no other structure of this formula, so none was compared.", "In our tests on ten oxides and oxychlorides of divalent Cu, the gap in r²SCAN with a U missed measured ones by 0.4 eV on average, and was from 1.0 too narrow to 0.4 too wide.", "r²SCAN+U can choose the wrong magnetic order, or give one to a crystal that really has none."], "caution": "Some of these results are doubtful; see the notes after them.", "structure": {"cell": {"a": 3.505, "b": 6.375, "c": 6.399, "alpha": 67.59, "beta": 87.94, "gamma": 83.44}, "sites": [["Cu", "2i", 0.2155, 0.3432, 0.205], ["V", "2i", 0.2416, 0.1683, 0.7869], ["O", "2i", 0.1898, 0.3939, 0.8859], ["O", "2i", 0.2234, 0.3062, 0.5146], ["O", "2i", 0.2526, 0.9166, 0.1445], ["F", "2i", 0.3083, 0.8571, 0.742]], "relaxed_in": "r²SCAN+U (U = 3 eV on Cu and 1 eV on V)", "before_relaxation": {"source": "a calculated one from the Open Quantum Materials Database", "space_group": "P-1", "cell": {"a": 3.553, "b": 6.274, "c": 6.358, "alpha": 66.89, "beta": 87.64, "gamma": 83.79}, "sites": [["Cu", "2i", 0.218, 0.3476, 0.2027], ["V", "2i", 0.242, 0.164, 0.7884], ["O", "2i", 0.1975, 0.399, 0.8847], ["O", "2i", 0.2266, 0.3133, 0.509], ["O", "2i", 0.2508, 0.9166, 0.1435], ["F", "2i", 0.3078, 0.8558, 0.7402]]}}, "values": {"formation_energy_eV_per_atom": -1.968, "energy_above_hull_meV_per_atom": 0, "band_gap_eV": 2.17, "gap_is_direct": false, "least_direct_gap_eV": 2.36, "density_g_per_cm3": 4.59, "volume_Å3_per_atom": 10.94, "magnetic_order": "antiferromagnetic", "kind_of_order_is_decided_in_this_method": true, "net_moment_μB_per_formula_unit": 0.0, "dimensions_of_bonding": 3, "is_polar": false, "nearest_neighbours_Å": {"V–O": 1.62, "Cu–O": 1.9, "Cu–F": 1.94}, "neighbours": {"Cu": "4 O (3 at 1.90 to 1.98 and 1 at 2.73 Å) and 2 F at 1.94 and 2.30 Å [1 more O at 2.88 Å]", "V": "5 O (4 at 1.62 to 1.86 and 1 at 2.24 Å) and 1 F at 2.10 Å [VO₅F octahedron, uneven bonds, angles 73 to 105°]", "O1": "1 V at 1.77 Å and 3 Cu (1 at 1.95, 1 at 1.98 and 1 at 2.73 Å)", "O2": "1 V at 1.62 Å and 1 Cu at 1.90 Å (V–O–Cu 157°)", "O3": "3 V (1 at 1.81, 1 at 1.86 and 1 at 2.24 Å, the nearest two 145° apart)", "F": "2 Cu at 1.94 and 2.30 Å and 1 V at 2.10 Å"}, "shortest_distances_of_other_pairs_Å": {"Cu–Cu": 2.96, "V–V": 3.21, "Cu–V": 3.26}, "lowest_mixture_of_other_formulas": [{"formula": "CuV2O6", "space_group": "P-1", "share_of_atoms": 0.75, "formation_energy_eV_per_atom": -1.99, "structure_is_from": "the Materials Project"}, {"formula": "CuF2", "space_group": "P2_1/c", "share_of_atoms": 0.25, "formation_energy_eV_per_atom": -1.878, "structure_is_from": "the Materials Project"}], "energy_above_that_mixture_meV_per_atom": -6}, "notes_on_the_results": {"notes": ["The relaxed crystal is itself among the listed phases, one from Alexandria.", "Occupations of the d shells' natural orbitals, out of 1 for each spin, with U = 3 eV on Cu and 1 eV on V: Cu, majority 1.00, 0.99 × 3, 0.98 and minority 1.00, 0.99 × 2, 0.98, 0.29; V, majority 0.37, 0.35, 0.30 × 2, 0.26 and minority 0.36, 0.34, 0.31, 0.29, 0.27.", "The electrons with a U may settle in several states, and this is the lowest that a search found in this cell.", "The band gap is indirect, from a point near k = (0.49, 0.34, −0.27) to a point near k = (0.05, 0.08, −0.14). The least direct gap lies at a point near k = (0.39, 0.39, −0.22). Here k is in the reciprocal axes of the conventional cell."]}, "run_times": {"relaxation_and_ground_state": ["The learned potential PET-OMat, first guess at the structure, which DFT may not use (12 atoms): 10 s on 4 vCPUs (AMD EPYC).", "r²SCAN+U single point, 13 runs (12 atoms): from 10 s (84 k-points, light settings) to 29 s (84 k-points, spin-polarised, light settings) on 4 vCPUs (AMD EPYC), summing to 4.0 min.", "r²SCAN+U single point, 16 runs (spin-polarised): from 11 s (24 atoms, 42 k-points, light settings) to 33 s (12 atoms, 324 k-points) on 16 vCPUs (AMD EPYC), summing to 3.8 min.", "r²SCAN+U search for the lowest filling of the orbitals, 2 runs (12 atoms, 24 k-points, spin-polarised, light settings): 18 to 37 s each on 4 vCPUs (AMD EPYC).", "r²SCAN+U relaxation, 2 runs (12 atoms, spin-polarised): 21 s (72 k-points, 8 steps) and 61 s (324 k-points, 6 steps) on 16 vCPUs (AMD EPYC).", "r²SCAN+U single point with band energies, 3 runs (12 atoms, 324 k-points, spin-polarised): from 29 s (bands at 15 k-points) to 48 s (bands at 221 k-points) on 16 vCPUs (AMD EPYC), summing to 1.9 min.", "Together these used 2.2 vCPU-hours."]}}